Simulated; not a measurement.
{"series": "Responses to fields and strains: AlN with 12 X on cation sites and 12 Zr on cation sites, in a cell of 48 formula units, stress-free", "what_changes": "the element X", "about": "These values are gathered from the members' own records, and the series may have further members that aren't given here. A pair of members is compared in the methods that have both. The methods disagree on it if two put it in opposite orders, each by more than any stated margin, and it's otherwise too close to tell if one is within that margin. Signs are counted likewise. A percentage is null where the mean size is within the margin. Agreement between methods doesn't show that they're right.", "quantities": [{"quantity": "the wurtzite phase's static permittivity along c", "methods_and_checks": ["DFT, for one domain at 0 K, from structures that the learned potential PET-MAD proposed. Each functional has its own relaxations. Against measurements, the static permittivity of stress-free cells in r²SCAN+rVV10 had errors of −35 to +15% (9 values) in AlN and its alloys."], "members": [{"member": "Mg", "r²SCAN+rVV10": 15.92, "r²SCAN": 15.76, "PBEsol": 17.64, "LDA": 17.62, "HSE06": 16.05}, {"member": "Ca", "r²SCAN+rVV10": 16.28, "r²SCAN": 15.71, "PBEsol": 17.48, "LDA": 18.12, "HSE06": 15.81}, {"member": "Zn", "r²SCAN+rVV10": 18.14, "r²SCAN": 18.51, "PBEsol": 19.66, "LDA": 18.84, "HSE06": 18.16}, {"member": "Be", "note": "No value in r²SCAN+rVV10. It had 1 of its 24 columns turn over."}, {"member": "Sr", "r²SCAN+rVV10": 15.96, "r²SCAN": 15.98, "PBEsol": 17.08, "LDA": 16.82, "HSE06": 15.85}], "agreement": {"margin": 0.05, "all methods": {"on_each_member's_sign": {"agree": 4, "disagree": 0}, "on_each_pair's_order": {"agree": 3, "disagree": 3}}, "r²SCAN against r²SCAN+rVV10": {"on_each_member's_sign": {"agree": 4, "disagree": 0}, "on_each_pair's_order": {"agree": 3, "disagree": 1, "too_close_to_tell": 2}, "mean_difference": -0.085, "mean_absolute_difference_as_percent_of_the_mean_size": 1.7, "mean_absolute_difference_in_changes_between_members_as_percent_of_their_mean_size": 43.0}, "PBEsol against r²SCAN+rVV10": {"on_each_member's_sign": {"agree": 4, "disagree": 0}, "on_each_pair's_order": {"agree": 4, "disagree": 1, "too_close_to_tell": 1}, "mean_difference": 1.39, "mean_absolute_difference_as_percent_of_the_mean_size": 8.4, "mean_absolute_difference_in_changes_between_members_as_percent_of_their_mean_size": 30.4}, "LDA against r²SCAN+rVV10": {"on_each_member's_sign": {"agree": 4, "disagree": 0}, "on_each_pair's_order": {"agree": 5, "disagree": 0, "too_close_to_tell": 1}, "mean_difference": 1.27, "mean_absolute_difference_as_percent_of_the_mean_size": 7.7, "mean_absolute_difference_in_changes_between_members_as_percent_of_their_mean_size": 61.0}, "HSE06 against r²SCAN+rVV10": {"on_each_member's_sign": {"agree": 4, "disagree": 0}, "on_each_pair's_order": {"agree": 3, "disagree": 1, "too_close_to_tell": 2}, "mean_difference": -0.108, "mean_absolute_difference_as_percent_of_the_mean_size": 1.1, "mean_absolute_difference_in_changes_between_members_as_percent_of_their_mean_size": 27.7}}}, {"quantity": "the wurtzite phase's e33, in C/m²", "methods_and_checks": ["DFT, for one domain at 0 K, from structures that the learned potential PET-MAD proposed. Each functional has its own relaxations. Against measurements, the constants e of stress-free cells in r²SCAN+rVV10 had errors of −13 to +24% (14 values) in AlN and its alloys."], "members": [{"member": "Mg", "r²SCAN+rVV10": 3.2, "r²SCAN": 3.1, "PBEsol": 3.47, "LDA": 3.61, "HSE06": 3.27}, {"member": "Ca", "r²SCAN+rVV10": 2.88, "r²SCAN": 2.66, "PBEsol": 3.01, "LDA": 3.29, "HSE06": 2.78}, {"member": "Zn", "r²SCAN+rVV10": 2.74, "r²SCAN": 2.66, "PBEsol": 2.88, "LDA": 2.92, "HSE06": 2.75}, {"member": "Be", "note": "No value in r²SCAN+rVV10. It had 1 of its 24 columns turn over."}, {"member": "Sr", "r²SCAN+rVV10": 1.99, "r²SCAN": 1.88, "PBEsol": 2.02, "LDA": 2.08, "HSE06": 1.86}], "agreement": {"margin": 0.015, "all methods": {"on_each_member's_sign": {"agree": 4, "disagree": 0}, "on_each_pair's_order": {"agree": 5, "disagree": 0, "too_close_to_tell": 1}}, "r²SCAN against r²SCAN+rVV10": {"on_each_member's_sign": {"agree": 4, "disagree": 0}, "on_each_pair's_order": {"agree": 5, "disagree": 0, "too_close_to_tell": 1}, "mean_difference": -0.128, "mean_absolute_difference_as_percent_of_the_mean_size": 4.7, "mean_absolute_difference_in_changes_between_members_as_percent_of_their_mean_size": 11.4}, "PBEsol against r²SCAN+rVV10": {"on_each_member's_sign": {"agree": 4, "disagree": 0}, "on_each_pair's_order": {"agree": 6, "disagree": 0}, "mean_difference": 0.142, "mean_absolute_difference_as_percent_of_the_mean_size": 5.3, "mean_absolute_difference_in_changes_between_members_as_percent_of_their_mean_size": 19.4}, "LDA against r²SCAN+rVV10": {"on_each_member's_sign": {"agree": 4, "disagree": 0}, "on_each_pair's_order": {"agree": 6, "disagree": 0}, "mean_difference": 0.272, "mean_absolute_difference_as_percent_of_the_mean_size": 10.1, "mean_absolute_difference_in_changes_between_members_as_percent_of_their_mean_size": 31.6}, "HSE06 against r²SCAN+rVV10": {"on_each_member's_sign": {"agree": 4, "disagree": 0}, "on_each_pair's_order": {"agree": 6, "disagree": 0}, "mean_difference": -0.0375, "mean_absolute_difference_as_percent_of_the_mean_size": 2.9, "mean_absolute_difference_in_changes_between_members_as_percent_of_their_mean_size": 18.8}}}, {"quantity": "the wurtzite phase's d33 with its plane clamped, in pm/V", "methods_and_checks": ["DFT, for one domain at 0 K, from structures that the learned potential PET-MAD proposed. Each functional has its own relaxations. Against measurements, the constants d of stress-free cells in r²SCAN+rVV10 had errors of −22 to +28% (9 values) in AlN and its alloys."], "members": [{"member": "Mg", "r²SCAN+rVV10": 19.47, "r²SCAN": 18.71, "PBEsol": 24.65, "LDA": 24.36, "HSE06": 20.56}, {"member": "Ca", "r²SCAN+rVV10": 20.49, "r²SCAN": 18.27, "PBEsol": 23.91, "LDA": 25.89, "HSE06": 19.74}, {"member": "Zn", "r²SCAN+rVV10": 13.12, "r²SCAN": 12.92, "PBEsol": 15.07, "LDA": 14.05, "HSE06": 13.92}, {"member": "Be", "note": "No value in r²SCAN+rVV10. It had 1 of its 24 columns turn over."}, {"member": "Sr", "r²SCAN+rVV10": 14.23, "r²SCAN": 13.41, "PBEsol": 15.63, "LDA": 14.32, "HSE06": 13.24}], "agreement": {"margin": 0.05, "all methods": {"on_each_member's_sign": {"agree": 4, "disagree": 0}, "on_each_pair's_order": {"agree": 4, "disagree": 2}}, "r²SCAN against r²SCAN+rVV10": {"on_each_member's_sign": {"agree": 4, "disagree": 0}, "on_each_pair's_order": {"agree": 5, "disagree": 1}, "mean_difference": -1.0, "mean_absolute_difference_as_percent_of_the_mean_size": 5.9, "mean_absolute_difference_in_changes_between_members_as_percent_of_their_mean_size": 22.4}, "PBEsol against r²SCAN+rVV10": {"on_each_member's_sign": {"agree": 4, "disagree": 0}, "on_each_pair's_order": {"agree": 5, "disagree": 1}, "mean_difference": 2.99, "mean_absolute_difference_as_percent_of_the_mean_size": 17.8, "mean_absolute_difference_in_changes_between_members_as_percent_of_their_mean_size": 46.8}, "LDA against r²SCAN+rVV10": {"on_each_member's_sign": {"agree": 4, "disagree": 0}, "on_each_pair's_order": {"agree": 6, "disagree": 0}, "mean_difference": 2.83, "mean_absolute_difference_as_percent_of_the_mean_size": 16.8, "mean_absolute_difference_in_changes_between_members_as_percent_of_their_mean_size": 72.7}, "HSE06 against r²SCAN+rVV10": {"on_each_member's_sign": {"agree": 4, "disagree": 0}, "on_each_pair's_order": {"agree": 4, "disagree": 2}, "mean_difference": 0.0375, "mean_absolute_difference_as_percent_of_the_mean_size": 5.4, "mean_absolute_difference_in_changes_between_members_as_percent_of_their_mean_size": 28.5}}}, {"quantity": "the wurtzite phase's thickness coupling kt², in %", "methods_and_checks": ["DFT, for one domain at 0 K, from structures that the learned potential PET-MAD proposed. Each functional has its own relaxations. Against measurements, the coupling of stress-free cells in r²SCAN+rVV10 had errors of −4 to +94% (7 values) in AlN and its alloys."], "members": [{"member": "Mg", "r²SCAN+rVV10": 30.7, "r²SCAN": 29.3, "PBEsol": 35.4, "LDA": 36.0, "HSE06": 32.1}, {"member": "Ca", "r²SCAN+rVV10": 29.0, "r²SCAN": 25.9, "PBEsol": 31.7, "LDA": 34.7, "HSE06": 28.2}, {"member": "Zn", "r²SCAN+rVV10": 18.3, "r²SCAN": 17.4, "PBEsol": 19.9, "LDA": 19.7, "HSE06": 19.2}, {"member": "Be", "note": "No value in r²SCAN+rVV10. It had 1 of its 24 columns turn over."}, {"member": "Sr", "r²SCAN+rVV10": 16.7, "r²SCAN": 15.1, "PBEsol": 17.3, "LDA": 16.7, "HSE06": 15.0}], "agreement": {"margin": 0.15, "all methods": {"on_each_member's_sign": {"agree": 4, "disagree": 0}, "on_each_pair's_order": {"agree": 6, "disagree": 0}}, "r²SCAN against r²SCAN+rVV10": {"on_each_member's_sign": {"agree": 4, "disagree": 0}, "on_each_pair's_order": {"agree": 6, "disagree": 0}, "mean_difference": -1.75, "mean_absolute_difference_as_percent_of_the_mean_size": 7.4, "mean_absolute_difference_in_changes_between_members_as_percent_of_their_mean_size": 12.9}, "PBEsol against r²SCAN+rVV10": {"on_each_member's_sign": {"agree": 4, "disagree": 0}, "on_each_pair's_order": {"agree": 6, "disagree": 0}, "mean_difference": 2.4, "mean_absolute_difference_as_percent_of_the_mean_size": 10.1, "mean_absolute_difference_in_changes_between_members_as_percent_of_their_mean_size": 25.4}, "LDA against r²SCAN+rVV10": {"on_each_member's_sign": {"agree": 4, "disagree": 0}, "on_each_pair's_order": {"agree": 6, "disagree": 0}, "mean_difference": 3.1, "mean_absolute_difference_as_percent_of_the_mean_size": 13.1, "mean_absolute_difference_in_changes_between_members_as_percent_of_their_mean_size": 39.8}, "HSE06 against r²SCAN+rVV10": {"on_each_member's_sign": {"agree": 4, "disagree": 0}, "on_each_pair's_order": {"agree": 6, "disagree": 0}, "mean_difference": -0.05, "mean_absolute_difference_as_percent_of_the_mean_size": 5.1, "mean_absolute_difference_in_changes_between_members_as_percent_of_their_mean_size": 20.9}}}, {"quantity": "the wurtzite phase's C33, in GPa", "methods_and_checks": ["DFT, for one domain at 0 K, from structures that the learned potential PET-MAD proposed. Each functional has its own relaxations. Against measurements, the stiffness of stress-free cells in r²SCAN+rVV10 had errors of −16 to +14% (19 values) in AlN and its alloys."], "members": [{"member": "Mg", "r²SCAN+rVV10": 164.0, "r²SCAN": 166.0, "PBEsol": 141.0, "LDA": 148.0, "HSE06": 159.0}, {"member": "Ca", "r²SCAN+rVV10": 140.0, "r²SCAN": 145.0, "PBEsol": 126.0, "LDA": 127.0, "HSE06": 141.0}, {"member": "Zn", "r²SCAN+rVV10": 209.0, "r²SCAN": 206.0, "PBEsol": 191.0, "LDA": 208.0, "HSE06": 198.0}, {"member": "Be", "note": "No value in r²SCAN+rVV10. It had 1 of its 24 columns turn over."}, {"member": "Sr", "r²SCAN+rVV10": 140.0, "r²SCAN": 140.0, "PBEsol": 129.0, "LDA": 145.0, "HSE06": 141.0}], "agreement": {"margin": 1.5, "all methods": {"on_each_member's_sign": {"agree": 4, "disagree": 0}, "on_each_pair's_order": {"agree": 5, "disagree": 1}}, "r²SCAN against r²SCAN+rVV10": {"on_each_member's_sign": {"agree": 4, "disagree": 0}, "on_each_pair's_order": {"agree": 5, "disagree": 0, "too_close_to_tell": 1}, "mean_difference": 1.0, "mean_absolute_difference_as_percent_of_the_mean_size": 1.5, "mean_absolute_difference_in_changes_between_members_as_percent_of_their_mean_size": 11.3}, "PBEsol against r²SCAN+rVV10": {"on_each_member's_sign": {"agree": 4, "disagree": 0}, "on_each_pair's_order": {"agree": 5, "disagree": 0, "too_close_to_tell": 1}, "mean_difference": -16.5, "mean_absolute_difference_as_percent_of_the_mean_size": 10.1, "mean_absolute_difference_in_changes_between_members_as_percent_of_their_mean_size": 17.3}, "LDA against r²SCAN+rVV10": {"on_each_member's_sign": {"agree": 4, "disagree": 0}, "on_each_pair's_order": {"agree": 5, "disagree": 0, "too_close_to_tell": 1}, "mean_difference": -6.25, "mean_absolute_difference_as_percent_of_the_mean_size": 5.4, "mean_absolute_difference_in_changes_between_members_as_percent_of_their_mean_size": 32.5}, "HSE06 against r²SCAN+rVV10": {"on_each_member's_sign": {"agree": 4, "disagree": 0}, "on_each_pair's_order": {"agree": 5, "disagree": 0, "too_close_to_tell": 1}, "mean_difference": -3.5, "mean_absolute_difference_as_percent_of_the_mean_size": 2.8, "mean_absolute_difference_in_changes_between_members_as_percent_of_their_mean_size": 18.2}}}]}